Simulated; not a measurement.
{"formula": "Zr2TaMo", "space_group": "P4mm", "property": "electric field gradients and quadrupole couplings", "method": {"name": "r²SCAN", "program": "dft", "known_error": "In our tests on 74 crystals, 83 quadrupole couplings of various elements lay typically 10% from the measured ones, and within 25% four times in five, though small ones can be far off."}, "notes": ["The gradients are for atoms at rest. Vzz is the tensor's principal value of largest size. A coupling is the size of eQVzz/h, for the isotope's tabulated quadrupole moment Q (Stone, IAEA, INDC(NDS)-0833, 2021). A site's number counts its element's sites in the structure's order.", "Spin–orbit coupling is left out, which can move the gradients at and beside Ta. In our tests it moved some heavy elements' by next to nothing, and Bi's in Bi₂Se₃ by over half."], "caution": "Some of these results are doubtful; see the notes after them.", "structure": {"cell": {"a": 3.297, "c": 7.27}, "sites": [["Zr", "1a", 0, 0, 0], ["Zr", "1b", 0.5, 0.5, 0.2973], ["Ta", "1a", 0, 0, 0.5659], ["Mo", "1b", 0.5, 0.5, 0.7623]], "relaxed_in": "r²SCAN", "starting_structure": "a calculated one from the Alexandria database"}, "values": {"sites": {"Zr1": {"Vzz_1e21_V_per_m2": -1.0, "asymmetry": 0.0, "isotope": "91Zr", "quadrupole_coupling_size_MHz": 4.25, "highest_NQR_line_MHz": 1.28}, "Zr2": {"Vzz_1e21_V_per_m2": -1.99, "asymmetry": 0.0, "isotope": "91Zr", "quadrupole_coupling_size_MHz": 8.46, "highest_NQR_line_MHz": 2.54}, "Ta": {"Vzz_1e21_V_per_m2": 13.7, "asymmetry": 0.0, "isotope": "181Ta", "quadrupole_coupling_size_MHz": 1053, "highest_NQR_line_MHz": 226}, "Mo": {"Vzz_1e21_V_per_m2": 4.81, "asymmetry": 0.0, "Vzz_axis": "along c", "isotope": "95Mo", "quadrupole_coupling_size_MHz": 2.56, "highest_NQR_line_MHz": 0.768}}}, "ground_state": {"method": "r²SCAN", "program": "dft", "energy_above_hull_meV_per_atom": 108, "magnetic_order": "none"}, "notes_on_the_results": {"notes": ["By Löwdin's projections, Mo's d orbitals hold 5.47 electrons, and dxy + dx²−y² − (dxz + dyz)/2 − dz² is 0.00, with z along the axis of Vzz. These counts move charge from anions to cations, so they compare only between sites with like neighbours, and to about 0.03 electron. A positive imbalance makes Vzz more positive, but uneven p orbitals, which aren't counted, often outweigh it.", "At Zr1, Zr2 and Ta, a coarser mesh of k-points may change the gradient by up to a quarter, or by 0.04 × 10²¹ V/m² where it is small."]}, "run_times": {"this_property": ["r²SCAN single point with electric field gradients (4 atoms, 12,672 k-points): 19 s on 16 vCPUs (AMD EPYC).", "r²SCAN single point with electric field gradients (4 atoms, 5,054 k-points): 45 s on 4 vCPUs (Intel Xeon).", "r²SCAN single point (4 atoms, 2,700 k-points): 22 s on 4 vCPUs (AMD EPYC).", "Together these used 9.5 vCPU-minutes."]}}